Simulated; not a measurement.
{"formula": "ZrFe4P2", "space_group": "P4_2/mnm", "property": "phonon-limited electrical resistivity", "method": {"name": "An attempt at harmonic phonons and their coupling to each spin's electrons by linear response in PBEsol, without spin–orbit coupling, and then at the Boltzmann equation with the spins held as they came out, whose result our own script scales to the converged plasma energies", "program": "dft"}, "notes": ["Magnons and disorder of the spins are left out. They add to the resistivity and mix the two spins' currents, the more so the nearer the ordering temperature is, which isn't calculated here.", "These numbers are for spins that are held in order, which can itself make directions differ. If the real crystal orders only below 300 K, or not at all, then at 300 K its current isn't polarised, and any disordered moments may scatter more than the phonons do.", "It's in PBEsol since we don't run r²SCAN's linear response on magnets.", "The remaining notes are on the crystal's structure and ground state.", "r²SCAN can give a metal moments that are too large, or that the real one lacks, and can choose the wrong order."], "caution": "Some of these results are doubtful; see the notes after them.", "structure": {"cell": {"a": 7.029, "c": 3.637}, "sites": [["Zr", "2a", 0, 0, 0], ["Fe", "8i", 0.1598, 0.5898, 0], ["P", "4f", 0.289, 0.289, 0]], "relaxed_in": "r²SCAN", "starting_structure": "a calculated one from the Materials Project"}, "values": {"resistivity_300K_microohm_cm": null}, "ground_state": {"method": "r²SCAN", "program": "dft", "energy_above_hull_meV_per_atom": 0, "magnetic_order": "ferromagnetic"}, "notes_on_the_results": {"notes": ["No value is given. PBEsol loses or turns 89% of its moments, so the response would be of another state than the ground state's. Either state may be the real one.", "The run's numbers follow all the same. They may be far off.", "The DFT code relaxed the crystal again in PBEsol, starting from the ground state's magnetic order, where its volume is 9.4% smaller and its atoms move by up to 0.12 Å. The moments within its atoms' spheres are 89% below the ground state's, and its net moment is 1.00 μB per formula unit, against the ground state's 9.37. Linear response gave its harmonic phonons and their coupling to each spin's electrons, on a mesh that stands for a supercell 12 Å wide.", "With the spins held as they came out, the Boltzmann equation gives a perfect crystal 111 μΩ cm from phonons at 300 K, as the inverse of its mean conductivity. It is 101 in the plane of a and b, and 138 along c. The mean free path, weighted by the current, is 1.83 nm. That is so short that a real crystal's resistivity would begin to saturate.", "Carriers, in PBEsol: those of the majority spin have a plasma energy of 1.96 eV and 0.43 states per eV per atom, with λ = 0.62 and λ_tr = 0.57. Those of the minority have a plasma energy of 1.57 eV and 0.50 states per eV per atom, with λ = 0.85 and λ_tr = 0.85. λ_tr counts each collision by how much it turns the current.", "By Ziman's formula, each spin's conductivity goes as its plasma energy squared over λ_tr. If only phonons scatter, and no collision flips a spin, the current's spin polarisation is then +40%.", "By Drude's formula, the resistivity is scaled from the plasma energies on the Fermi surface's mesh to the converged ones. On half as many points along each axis of that mesh, it differs by up to 1%. For a spin that carries much of the current, the density of states on the mesh for the Fermi surface is 8% above the converged one, so λ is probably about as much too high. The phonons' own mesh wasn't refined. At q = (0.5, 0, 0) and q = (0.5, 0, 0.5) in the reciprocal axes of the cell that is given, where a distortion would double the primitive cell, the phonons are merely interpolated, so an instability there could be missed."], "on_the_method": {"known_error": "It leaves out magnons and disorder of the spins, and in our tests it gave 0.24 to 0.79 times the measured resistivities of seven magnets that are ordered at 300 K, and Fe's current a polarisation of 21%, against 77% measured in a film (arXiv:2412.20531). Those runs had passed the checks that this one failed."}}, "run_times": {"this_property": ["PBEsol single point, 2 runs (14 atoms, spin-polarised): 12 s (72 k-points) and 36 s (500 k-points) on 4 vCPUs (Intel Xeon 6975P-C).", "PBEsol relaxation (14 atoms, 216 k-points, spin-polarised, 12 steps): 47 s on 4 vCPUs (AMD EPYC 9R45).", "PBEsol DFPT electron–phonon coupling with its ground state and Boltzmann resistivity (14 atoms, 216 k-points, 8-point q-mesh, 4,096-point fine k- and q-mesh, spin-polarised): 63 min on 60 vCPUs (Intel Xeon).", "Together these used 63 vCPU-hours."]}}